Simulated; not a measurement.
{"formula": "BaSr3O4", "space_group": "Pm-3m", "property": "phonon spectrum", "method": {"name": "harmonic phonons by finite displacements in r²SCAN", "program": "The DFT code for the forces and phonopy 4.13 for the interpolation, with our own scripts for the force constants and sums", "known_error": "In our tests of r²SCAN on insulators without moments, the highest optical frequency at Γ, without any longitudinal shift, was typically 1.3% from the measured one (91 crystals) and the entropy at 298 K 1.2% (62), with nine in ten within about 6 and 4%, but one soft polar mode was 30% too low."}, "notes": ["The force constants are from frozen waves at 10 distinct wavevectors, on a superlattice that is at least 21 Å across.", "The LO–TO splitting is from Born charges and ε∞ found by perturbation theory with r²SCAN.", "The optical frequencies at Γ are without the shift of the longitudinal modes.", "The sums over the modes are given whether or not the crystal survives to each temperature, and leave out anharmonicity and thermal expansion.", "An instability between the calculated wavevectors could be missed, as could a weak one to a uniform strain.", "The Debye temperature is that of a Debye spectrum with the same mean frequency, and can lie far from the usual one, which rests on the sound waves.", "The dispersion's lines are in the reciprocal axes of the conventional cell, and run from Γ up to the wave that doubles the primitive cell. A point with * is interpolated, which is least sure for the lowest branches, and can make a real mode imaginary. At ζ = 0 the longitudinal modes have their shift for that direction.", "The remaining notes are on the crystal's structure and ground state.", "The gap in r²SCAN is typically 20 to 30% too narrow, by our tests."], "caution": "The crystal's structure or ground state is in some doubt; see the notes after the results.", "values": {"has_imaginary_modes": false, "highest_frequency_cm-1": 486, "optical_frequencies_at_gamma_cm-1": [87, 87, 87, 119, 119, 119, 145, 145, 145, 157, 157, 157, 164, 164, 164, 254, 254, 254, 304, 304, 304], "highest_longitudinal_frequency_at_gamma_cm-1": 461, "frequencies_at_zone_boundary_cm-1": {"X": [70, 70, 86, 86, 122, 132, 135, 140, 142, 142, 143, 143, 170, 170, 176, 176, 254, 254, 257, 299, 299, 322, 353, 442], "M": [87, 89, 89, 92, 99, 126, 126, 126, 165, 165, 168, 178, 198, 198, 209, 210, 210, 235, 301, 338, 364, 367, 367, 462], "R": [89, 89, 89, 91, 91, 92, 92, 92, 205, 205, 205, 212, 212, 212, 216, 224, 224, 224, 341, 341, 392, 392, 392, 486]}, "dispersion_cm-1": {"(ζ, 0, 0)": {"ζ = 0": [0, 0, 0, 87, 87, 93, 119, 119, 119, 145, 145, 157, 157, 157, 161, 163, 163, 244, 255, 255, 273, 304, 304, 461], "ζ = 1/8*": [23, 23, 43, 90, 90, 100, 120, 120, 121, 147, 147, 160, 160, 162, 163, 163, 177, 255, 255, 259, 284, 303, 303, 459], "ζ = 1/4": [44, 44, 82, 93, 93, 112, 125, 125, 126, 150, 150, 159, 163, 163, 168, 168, 216, 255, 255, 289, 301, 301, 313, 453], "ζ = 3/8*": [61, 61, 90, 90, 113, 121, 130, 134, 134, 149, 149, 152, 167, 167, 174, 174, 246, 254, 254, 300, 300, 313, 342, 445], "ζ = 1/2": [70, 70, 86, 86, 122, 132, 135, 140, 142, 142, 143, 143, 170, 170, 176, 176, 254, 254, 257, 299, 299, 322, 353, 442]}, "(ζ, ζ, 0)": {"ζ = 0": [0, 0, 0, 87, 87, 93, 119, 119, 119, 145, 145, 157, 157, 157, 161, 163, 163, 244, 255, 255, 273, 304, 304, 461], "ζ = 1/8*": [33, 35, 59, 92, 93, 103, 118, 120, 126, 148, 152, 162, 163, 163, 164, 171, 185, 254, 261, 271, 289, 302, 310, 457], "ζ = 1/4": [60, 63, 98, 104, 106, 112, 112, 123, 148, 150, 159, 164, 170, 177, 179, 193, 212, 251, 296, 301, 308, 328, 338, 457], "ζ = 3/8*": [76, 88, 94, 96, 101, 116, 126, 140, 149, 162, 164, 173, 187, 193, 199, 208, 212, 243, 300, 332, 337, 354, 370, 460], "ζ = 1/2": [87, 89, 89, 92, 99, 126, 126, 126, 165, 165, 168, 178, 198, 198, 209, 210, 210, 235, 301, 338, 364, 367, 367, 462]}, "(ζ, ζ, ζ)": {"ζ = 0": [0, 0, 0, 87, 87, 93, 119, 119, 119, 145, 145, 157, 157, 157, 161, 163, 163, 244, 255, 255, 273, 304, 304, 461], "ζ = 1/8*": [41, 41, 72, 94, 94, 110, 115, 125, 125, 154, 154, 161, 163, 163, 167, 186, 186, 256, 273, 273, 297, 309, 309, 457], "ζ = 1/4": [69, 69, 97, 97, 106, 116, 123, 123, 141, 169, 171, 171, 185, 185, 187, 211, 211, 250, 317, 317, 334, 334, 361, 462], "ζ = 3/8*": [85, 85, 93, 93, 96, 100, 103, 103, 187, 194, 194, 196, 205, 207, 207, 220, 220, 238, 335, 335, 376, 376, 390, 477], "ζ = 1/2": [89, 89, 89, 91, 91, 92, 92, 92, 205, 205, 205, 212, 212, 212, 216, 224, 224, 224, 341, 341, 392, 392, 392, 486]}}, "density_of_states": {"bin_width_cm-1": 25, "percent_of_modes": [0, 1, 3, 14, 11, 7, 13, 13, 8, 3, 3, 2, 8, 5, 4, 2, 0, 0, 3, 0]}, "mean_frequency_cm-1": 199, "mean_frequency_by_element_cm-1": {"Ba": 117, "Sr": 130, "O": 271}, "debye_temperature_of_the_mean_frequency_K": 382, "widest_gap_cm-1": 50, "branch_groups": [{"branches": 23, "range_cm-1": [0, 392], "kinetic_energy_percent": {"O": 48, "Sr": 39, "Ba": 13}}, {"branches": 1, "range_cm-1": [442, 486], "kinetic_energy_percent": {"O": 94}}], "zero_point_energy_meV_per_atom": 37.0, "vibrational_free_energy_meV_per_atom": {"50 K": 37, "100 K": 34, "200 K": 17, "298 K": -10, "600 K": -134, "1000 K": -357}, "vibrational_entropy_J_per_K_mol_atoms": {"50 K": 2.6, "100 K": 9.5, "200 K": 21.7, "298 K": 30.4, "600 K": 47.0, "1000 K": 59.6}, "isochoric_heat_capacity_J_per_K_mol_atoms": {"50 K": 6.0, "100 K": 14.0, "200 K": 20.7, "298 K": 22.8, "600 K": 24.4, "1000 K": 24.7}, "isochoric_specific_heat_at_298_K_J_per_g_K": 0.392, "mean_on_site_force_constant_N_per_m": {"Ba": 133, "Sr": 101, "O": 77}, "rms_displacement_along_one_axis_at_298_K_Å": {"Ba": 0.079, "Sr": 0.086, "O": 0.101}, "rms_displacement_along_one_axis_at_0_K_Å": {"Ba": 0.035, "Sr": 0.041, "O": 0.066}}, "structure": {"cell": {"a": 5.272}, "sites": [["Ba", "1a", 0, 0, 0], ["Sr", "3c", 0, 0.5, 0.5], ["O", "1b", 0.5, 0.5, 0.5], ["O", "3d", 0.5, 0, 0]], "relaxed_in": "r²SCAN", "starting_structure": "a calculated one from the Materials Project"}, "ground_state": {"method": "r²SCAN", "program": "dft", "energy_above_hull_meV_per_atom": 43, "magnetic_order": "none"}, "notes_on_the_results": {"notes": ["The zone's boundary is listed only where a wave doubles the cell. The softest mode there has 66% of its kinetic energy on Ba and 29% on Sr, and moves the atoms mostly across the wavevector. Ba moves furthest.", "The remaining notes are on the crystal's structure and ground state.", "Another structure of this formula, one from Alexandria in space group Cmmm, lies 17 meV per atom below the crystal."]}, "run_times": {"this_property": ["r²SCAN single point, 11 runs: from 8 s (8 atoms, 128 k-points) to 29 s (16 atoms, 64 k-points) on 4 vCPUs (AMD EPYC), summing to 4.0 min.", "r²SCAN single point, 20 runs (32 atoms, 32 k-points): 15 to 20 s each on 16 vCPUs (AMD EPYC), summing to 5.7 min.", "r²SCAN DFPT permittivity and Born charges with their ground state (8 atoms, 5×5×5 k-mesh, further k-points of its own for the field's response): 15 s on 4 vCPUs (Intel Xeon Platinum 8259CL).", "phonopy, phonon spectrum and thermal properties from given force constants (8 atoms): 1 s on 4 vCPUs (Intel Xeon).", "phonopy, phonon density of states from given force constants (8 atoms): 2 s on 4 vCPUs (Intel Xeon).", "phonopy, phonon dispersion from given force constants (8 atoms): 1 s on 4 vCPUs (Intel Xeon).", "Together these used 1.8 vCPU-hours."]}}